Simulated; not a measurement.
{"formula": "Na2MgScF7", "space_group": "Imma", "property": "Bader charges", "method": {"name": "r²SCAN, with Bader's analysis of the density", "program": "our DFT code", "known_error": "In our tests on over 100 crystals, our DFT code's and VASP's mean charges of an element differed by 0.01 e in the median, and by about 0.3 e at most, in perchlorates, where our DFT code's match a calculation with all the electrons."}, "notes": ["Sites are numbered by element in the order of the structure's list, and are given only where an element's atoms differ by 0.05 e or more.", "A Bader charge is not an oxidation state: in a salt it's usually smaller, and in an alloy it also counts how the atoms share the space.", "Our own script averages the atoms' charges, and gives any maximum of the density on a bond between two like atoms of a non-metal or metalloid to those atoms.", "The remaining notes are on the crystal's structure and ground state.", "The gap of a halide in r²SCAN is typically 25 to 35% too narrow, by our tests."], "structure": {"cell": {"a": 7.294, "b": 10.395, "c": 7.505}, "sites": [["Na", "4a", 0, 0, 0], ["Na", "4c", 0.25, 0.25, 0.25], ["Mg", "4d", 0.25, 0.25, 0.75], ["Sc", "4b", 0, 0, 0.5], ["F", "4e", 0, 0.25, 0.8245], ["F", "8h", 0, 0.0963, 0.2638], ["F", "16j", 0.2079, 0.1182, 0.5645]], "relaxed_in": "r²SCAN", "starting_structure": "a calculated one from the Materials Project"}, "values": {"mean_charges_e": {"Na": 0.92, "Mg": 1.79, "Sc": 2.25, "F": -0.84}, "charges_of_unlike_sites_e": {"F1": -0.9, "F2": -0.83, "F3": -0.83}, "mean_basin_volumes_Å3": {"Na": 9.1, "Mg": 4.3, "Sc": 8.1, "F": 16.0}}, "ground_state": {"method": "r²SCAN", "program": "our DFT code", "energy_above_hull_meV_per_atom": 10, "magnetic_order": "none"}, "run_times": {"this_property": ["Our DFT code, r²SCAN single point with Bader charges (22 atoms, 5×5×5 k-mesh): 34 s on 4 vCPUs (Intel Xeon)."]}}